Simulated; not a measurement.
{"film": "amorphous Ga–Zn oxide (Ga:Zn = 1:2)", "defect": "an oxygen vacancy", "method": "Plane-wave PAW DFT in VASP 6.6.1, with the potentials In_d, Ga_d_GW, Zn, O and H, at 450 eV, in a periodic amorphous cell of about 72 metal atoms, made self-consistent at the one k-point (¼, ¼, ¼). Each run begins with a rough one in PBEsol, which in a charged cell gives a BRMIX warning, as it starts from neutral atoms. Every run is a single point at a structure that r²SCAN relaxed in our DFT code, in a cell that a learned potential had quenched. A defect's structure is a minimum from a search about one site. It needn't be the lowest there, nor its charge the stable one. The cell has one defect for about 100 O, and a uniform background cancels any charge. Its O are matched to the perfect film's by the least movement, which also names any vacant site, and a distance from the defect is from the nearest of that site and its H. r²SCAN and LAK are meta-GGAs, and HSE06 is a screened hybrid. A quadrupole coupling, as NMR sees it, is C_Q = eQV_zz/h, where V_zz is the largest principal value in size of the electric field gradient at the nucleus, with the atoms at rest and no spin. η is that tensor's asymmetry, from 0 to 1, and near 1 the sign of C_Q means little. Q is 2.85783 for ²H, −25.58 for ¹⁷O, 772 for ¹¹⁵In, 107 for ⁷¹Ga and 122 for ⁶⁷Zn, in mb (Pyykkö, Mol. Phys. 116, 1328, 2018), the last good to 8%. The cores are frozen, so their polarisation is left out. The atoms described are any H, any hydroxyl's O, the nearest metal to any H on metal and, where electrons are trapped, the nearby metal or pair of metals whose spheres gain most s electrons in r²SCAN. Beside an H, those must also match the metals that hold the electrons in our DFT code. If that leaves no O or no metal, the most changed one is added, which is that within 4 Å whose 1s level the defect moves most, up or down. In, Ga and Zn count as bonded to O within 2.65, 2.35 and 2.5 Å, and to H within 2.45, 2.2 and 2.25, and H to O within 1.3.", "film's_making": "The film is modelled by 7 cubic, periodic and stoichiometric cells of 156 atoms, with no surface and no hydrogen of their own. A learned potential cooled each from a melt, at 30 K/ps from 1,900 to 700 K, at no pressure. Most compositions were cooled more slowly, but those like this one then tend to crystallise. 1 more of this film's cells was dropped for beginning to crystallise. r²SCAN relaxed the cells to zero pressure, though a cube keeps a shear stress of about 1 GPa, and aged them: it put a vacancy (neutral, and +2) or a proton at each O, or a hydride beside each metal atom, relaxed, undid that and relaxed again, and kept any form that was over 0.04 eV lower with no O–O or metal–metal bond. A wider search can still find lower ones. A sputtered or ALD film isn't made so, and its structure may differ.", "known_errors": "Against PySCF's r²SCAN with all electrons in 11 small molecules, the gradients at In, Ga and Zn were on average 10 to 12% too small with the usual potentials, and 2 to 4% with semicore ones, which free the next s and p shells. With either they were about 4% too small at O, and 3% too large at H. In four cells of amorphous InGaZnO₄, semicore potentials raised In's by 10%, Ga's by 9% and Zn's by 4%. No value here is corrected for that. In five defects' cells with the usual potentials, a cutoff of 600 eV or four k-points moved an element's in r²SCAN by under 1% on average. No larger cell was tried, and no second code has repeated a film.", "lab_check": "Against seven measured couplings of Zn, Ga and O in crystalline oxides and hydroxides, r²SCAN's median miss was 20%, which misses our bar of 15%, LAK's 20% and HSE06's 18%. r²SCAN's were 20 to 26% too small at three Ga, 43% at the one Zn, and up to 17% too large at three O. With semicore potentials, which we tried afterwards, its median miss was 18%. We found none at In or H, or in a film.", "series": "Quadrupole couplings: oxygen vacancies in amorphous Ga–Zn oxide (Ga:Zn = 1:2)", "cell": {"name": "cell 4, site 75", "atoms_with_no_defect": "Ga24 Zn48 O84", "side_Å": 12.56, "film's_density_g/cm³": 5.14}, "charge": "+2", "metals_about_the_vacant_site_in_the_perfect_film": "Ga2Zn2", "atoms_within_4_Å_of_the_defect_or_described_below,_by_their_numbers_in_this_cell,_xyz_in_Å": "the vacant site: 0.00 0.00 0.00; Zn 66: -0.40 1.40 -1.49; O 122: 1.13 0.27 -1.80; Ga 10: 2.20 -0.21 -0.39; O 123: 0.11 2.41 0.22; Ga 18: 0.58 1.58 1.84; O 89: 2.03 0.60 1.32; Zn 41: -2.17 -1.03 -0.98; O 88: -2.21 0.79 -1.54; O 86: -0.34 0.39 2.89; O 130: 2.04 -2.01 -0.82; O 103: -2.99 -0.47 0.70; Zn 62: -2.03 -0.47 2.34; O 77: -1.47 -2.73 -1.09; Zn 59: 1.26 -1.40 -2.79; Zn 49: -3.16 1.46 0.06; Zn 44: 0.77 -3.45 -0.34; O 113: 0.59 -3.28 1.58; Zn 35: 1.34 3.46 -1.03; O 99: 0.25 2.89 -2.59", "about_this_form": ["The film doesn't go back once this defect is undone, so its changes include a lasting rearrangement."], "nuclei": [{"nucleus": "¹⁷O of atom 89", "is": "the most changed O within 4 Å", "neighbours_(and_how_many_O_each_metal_has)": "Ga at 1.82 Å (4 O), Ga at 1.89 Å (4 O), Ga at 1.91 Å (4 O)", "from_the_defect_Å": 2.5, "in_the_perfect_film": "Ga at 1.84 Å (4 O), Ga at 1.84 Å (4 O), Ga at 1.96 Å (5 O)", "moved_from_there_Å": 0.44, "in_the_perfect_film_in_r²SCAN": {"C_Q_MHz": 3.95, "η": 0.35}, "C_Q_MHz": {"r²SCAN": 6.37, "LAK": 5.98, "HSE06": 6.56}, "η": {"r²SCAN": 0.24, "LAK": 0.28, "HSE06": 0.23}}, {"nucleus": "⁶⁷Zn of atom 41", "is": "the most changed metal within 4 Å", "neighbours": "O at 1.85, 1.90 and 1.95 Å; nearest metal Zn at 2.87 Å", "from_the_defect_Å": 2.6, "in_the_perfect_film": "O at 1.89, 1.92, 2.02 and 2.03 Å; nearest metal Zn at 2.74 Å", "moved_from_there_Å": 0.64, "in_the_perfect_film_in_r²SCAN": {"C_Q_MHz": -22.1, "η": 0.68}, "C_Q_MHz": {"r²SCAN": 50.7, "LAK": 51.3, "HSE06": 51.6}, "η": {"r²SCAN": 0.65, "LAK": 0.63, "HSE06": 0.71}}], "other_atoms_within_4_Å": {"columns": "the atom (and its neighbours), its distance from the defect in Å, C_Q in MHz in the perfect film in r²SCAN, the same here in r²SCAN, LAK and HSE06, and η here in r²SCAN", "rows": ["Zn 66 (4 O) 2.09 37.1 -17.1 -17.3 -17.9 0.93", "O 122 (GaZn2, was GaZn3) 2.14 -1.94 4.07 3.85 4.20 0.45", "Ga 10 (4 O, was 5 O) 2.24 -13.0 21.7 21.7 22.6 0.85", "O 123 (GaZn3, was GaZn2) 2.42 5.17 -2.63 -2.49 -2.77 0.76", "Ga 18 (4 O) 2.49 19.1 35.6 35.5 36.6 0.09", "O 88 (Zn4) 2.81 -2.50 -0.87 0.97 -0.84 0.99", "O 86 (GaZn3) 2.93 -3.36 -2.87 -2.72 -3.00 0.42", "O 130 (GaZn3) 2.97 3.20 -3.81 -3.62 -3.90 0.94", "O 103 (Zn4) 3.11 1.88 1.93 1.82 2.00 0.32", "Zn 62 (4 O) 3.13 28.2 23.5 23.9 24.0 0.83", "O 77 (GaZn3) 3.29 -2.46 3.12 2.98 3.19 0.54", "Zn 59 (4 O) 3.36 28.6 33.0 33.6 33.6 0.65", "Zn 49 (4 O) 3.48 30.4 32.1 32.7 32.4 0.41", "Zn 44 (5 O, was 4 O) 3.55 19.8 23.7 24.2 24.5 0.76", "O 113 (GaZn2) 3.69 5.13 5.01 4.64 5.19 0.38", "Zn 35 (4 O) 3.85 31.8 23.1 23.6 23.7 0.75", "O 99 (GaZn3) 3.89 -1.94 -1.74 -1.62 -1.86 0.90"]}, "run_times": ["r²SCAN ground state, with core levels and field gradients, in VASP, 2 runs (155 to 156 atoms): 418 to 521 s each on 16 vCPUs (Intel Xeon).", "LAK ground state, with core levels and field gradients, in VASP (155 atoms): 699 s on 16 vCPUs (AMD EPYC).", "HSE06 ground state, with core levels and field gradients, in VASP (155 atoms): 3,175 s on 16 vCPUs (AMD EPYC)."]}